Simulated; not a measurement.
{"formula": "MnAs2O6", "space_group": "P-31m", "property": "Bader charges", "method": {"name": "r²SCAN+U (U = 1.7 eV on Mn), with Bader's analysis of the density", "program": "our DFT code", "known_error": "In our tests on over 100 crystals, our DFT code's and VASP's mean charges of an element differed by 0.01 e in the median, and by about 0.3 e at most, in perchlorates, where our DFT code's match a calculation with all the electrons."}, "notes": ["A Bader charge is not an oxidation state: in a salt it's usually smaller, and in an alloy it also counts how the atoms share the space.", "Our own script averages the atoms' charges, and gives any maximum of the density on a bond between two like atoms of a non-metal or metalloid to those atoms.", "The remaining notes are on the crystal's structure and ground state.", "In our tests on oxides of divalent Mn or Ni, the gap in r²SCAN with a U was mostly too narrow, by up to 1.8 eV.", "r²SCAN+U can choose the wrong magnetic order, or give one to a crystal that really has none."], "values": {"mean_charges_e": {"Mn": 1.64, "As": 2.88, "O": -1.23}, "mean_basin_volumes_Å3": {"Mn": 10.3, "As": 5.8, "O": 12.1}}, "structure": {"cell": {"a": 4.811, "c": 4.711}, "sites": [["Mn", "1a", 0, 0, 0], ["As", "2d", "1/3", "2/3", 0.5], ["O", "6k", 0.369, 0, 0.284]], "relaxed_in": "r²SCAN+U (U = 1.7 eV on Mn)", "starting_structure": "a calculated one from the Materials Project"}, "ground_state": {"method": "r²SCAN+U", "program": "our DFT code", "energy_above_hull_meV_per_atom": 0, "magnetic_order": "antiferromagnetic"}, "run_times": {"this_property": ["Our DFT code, r²SCAN+U single point with Bader charges (36 atoms, 128 k-points, spin-polarised): 50 s on 16 vCPUs (AMD EPYC)."]}}